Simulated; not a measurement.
{"formula": "RbOsOCl4", "space_group": "C2/m", "property": "Bader charges", "method": {"name": "r²SCAN+rVV10, with Bader's analysis of the density", "program": "our DFT code", "known_error": "In our tests on over 100 crystals, our DFT code's and VASP's mean charges of an element differed by 0.01 e in the median, and by about 0.3 e at most, in perchlorates, where our DFT code's match a calculation with all the electrons."}, "notes": ["A Bader charge is not an oxidation state: in a salt it's usually smaller, and in an alloy it also counts how the atoms share the space.", "Our own script averages the atoms' charges, and gives any maximum of the density on a bond between two like atoms of a non-metal or metalloid to those atoms.", "The values leave out spin–orbit coupling.", "The remaining notes are on the crystal's structure and ground state.", "Without a U, the gap in r²SCAN+rVV10 of a compound with moments on an open d shell can be several times too narrow.", "The magnetic orders were compared without spin–orbit coupling, which is strong on Os, and can change which is lowest.", "r²SCAN+rVV10 can choose the wrong magnetic order, or give one to a crystal that really has none."], "caution": "The crystal's structure or ground state is in some doubt; see the notes after the results.", "structure": {"cell": {"a": 12.07, "b": 3.743, "c": 7.545, "beta": 109.63}, "sites": [["Rb", "2a", 0, 0, 0], ["Os", "2d", 0, 0.5, 0.5], ["O", "2c", 0, 0, 0.5], ["Cl", "4i", 0.3498, 0, 0.205], ["Cl", "4i", 0.3595, 0, 0.6486]], "relaxed_in": "r²SCAN+rVV10", "starting_structure": "a calculated one from the Open Quantum Materials Database"}, "values": {"mean_charges_e": {"Rb": 0.86, "Os": 1.98, "O": -0.91, "Cl": -0.48}, "mean_basin_volumes_Å3": {"Rb": 25.1, "Os": 12.2, "O": 12.4, "Cl": 27.7}}, "ground_state": {"method": "r²SCAN+rVV10", "program": "our DFT code", "energy_above_hull_meV_per_atom": 19, "magnetic_order": "antiferromagnetic"}, "notes_on_the_results": {"notes": ["The remaining notes are on the crystal's structure and ground state.", "The crystal's strongest bonds, judged by their lengths, formed layers before its relaxation, and now form a three-dimensional network."]}, "run_times": {"this_property": ["Our DFT code, r²SCAN+rVV10 single point with Bader charges (14 atoms, 192 k-points, spin-polarised): 67 s on 16 vCPUs (Intel Xeon)."]}}